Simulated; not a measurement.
{"formula": "Pb2ZrTiO6", "space_group": "R3m", "property": "a dopant's or impurity's charge states, levels and formation energy", "of": {"defect": "interstitial Cu"}, "series": ["Guests between the atoms in Pb2ZrTiO6 (R3m)", "Cu between the atoms in different crystals"], "results": {"r²SCAN": {"method": {"name": "r²SCAN supercell at one k-point, searched from several starting structures in PBEsol, corrected for its size, and set against HSE06's band edges, with the energies of the states that are stable or nearly so from a larger supercell of 130 atoms", "program": "VASP 6.6.1 for the supercells and the alignment of the band edges, and our DFT code for the host's permittivities, gap in HSE06 and competing phases, with our own scripts for the search, the relaxations and the size correction", "known_error": "As it's run here, against 10 measured levels of interstitials (all in Si or Ge), this method was 0.08 eV off on average, or 7% of the gap (18% at worst), where guessing mid-gap is 27% off. Any that it didn't find in the gap (2) count as at its edge. That passed our mark. The tests of the method as it's run here weren't blind: the calculation, and our rules for which values count, were refined after results on those cases had been seen, though nothing was fitted to them. Formation energies were checked only for 8 interstitial 3d metals in Si, and were 0.43 eV (16%) from measured ones on average, and mostly too low.", "formation_energies": "They are VASP's, all lowered by 0.03 eV, which is our DFT code's difference from it on single points at a charge of +1, each with its own elements. That is because VASP's PAW files here are lighter. At a charge of +3 the shifted energy still lies about 0.14 eV above our DFT code's."}, "values": {"host_band_gap_in_HSE06_eV": 3.88, "stable_charges": [3, 2, 1, -1], "further_charges_may_be_stable": true, "transition_levels": [{"charges": "+3/+2", "above_valence_band_eV": 0.86, "below_conduction_band_eV": 3.02}, {"charges": "+2/+1", "above_valence_band_eV": 1.87, "below_conduction_band_eV": 2.01}, {"charges": "+1/-1", "above_valence_band_eV": 3.58, "below_conduction_band_eV": 0.3}], "formation_energy_with_fermi_level_at_valence_band_top_eV": {"+3": -2.98, "+2": -2.12, "+1": -0.25, "-1": 6.9}, "formation_energy_with_fermi_level_in_mid_gap_eV": 1.69, "growth_for_these_energies": {"favours_the_defect": "most", "chemical_potentials_from_elements_at_0_K_eV": {"Cu": 0.0}, "in_equilibrium_with": ["elemental Cu"]}, "unpaired_electrons": {"+3": 0, "+2": 1, "+1": 0, "-1": 0}, "capture_of_a_carrier": {"charge_before": 2, "captures": "electron", "zero_phonon_line_eV": 2.01, "relaxation_energy_eV": 1.06, "mean_phonon_energy_meV": 54, "huang_rhys_factor": null, "classical_barrier_to_nonradiative_capture_eV": 0.21, "emission_peak_if_radiative_eV": 0.95, "emission_width_at_300_K_eV": 0.64}}, "bader_charges": {"method": "Bader's partition of r²SCAN's density in our DFT code, on VASP's structures and spins, in units of e. They are usually much smaller than formal charges.", "by_the_cell's_charge": {"+3": {"guest": 1.18, "nearest_neighbours": [{"element": "O", "count": 4, "mean_charge": -1.17, "in_the_perfect_crystal": -1.3}]}, "+2": {"guest": 1.02, "nearest_neighbours": [{"element": "O", "count": 4, "mean_charge": -1.26, "in_the_perfect_crystal": -1.3}]}, "+1": {"guest": 0.63, "nearest_neighbours": [{"element": "O", "count": 3, "mean_charge": -1.27, "in_the_perfect_crystal": -1.29}]}, "−1": {"guest": 0.22, "nearest_neighbours": [{"element": "O", "count": 2, "mean_charge": -1.28, "in_the_perfect_crystal": -1.31}]}}}, "second_code": {"method": "Our DFT code repeated the stable states in r²SCAN as single points on VASP's structures and spins, with its own PAW files and its own energies of the elements. It then searched each for a lower electronic state, with the spin free and the atoms held. The structures, the band edges, any change in a larger supercell and any hydrogen-like estimate are taken from the first calculation, so those aren't checked.", "levels_above_valence_band": {"(+3/+2)": {"VASP_eV": 0.86, "dft_eV": 0.93, "difference_as_percent_of_the_gap": 1.8}, "(+2/+1)": {"VASP_eV": 1.87, "dft_eV": 1.94, "difference_as_percent_of_the_gap": 1.9}}, "formation_energy_from_the_elements_in_mid_gap": {"VASP_eV": 1.72, "dft_eV": 1.69, "difference_as_percent": -1.6}, "search_by_charge": {"+3": "It found no state more than 0.05 eV lower.", "+2": "It found no state more than 0.05 eV lower.", "+1": "It found no state more than 0.05 eV lower.", "−1": "It found no state more than 0.05 eV lower."}}, "g0w0": {"method": "Our DFT code ran G₀W₀ from r²SCAN, without spin–orbit coupling, on the host's own cell, with a k-mesh of 4×4×4, and on the defect's closed shells, with the supercell's 60 sites and one k-point. A closed shell's quasiparticle gives the level with the atoms held, and our own code corrects that for the cell's size, taking its charge as a point. VASP's energy of the relaxation that follows is added where an electron leaves, and subtracted where one arrives. A level that takes several electrons at once is the mean of its steps. These levels weren't converged in the cell's size or checked against measurements, and a d or f level can depend strongly on the functional from which G₀W₀ starts.", "host's_gap_eV": 4.11, "levels": {"(+3/+2)": {"r²SCAN's_level_as_percent_of_HSE06's_gap": 22, "G₀W₀'s_level_above_its_valence_band_eV": 0.89, "as_percent_of_its_gap": 22, "steps": [{"from_charge": 3, "to_charge": 2, "G₀W₀'s_level_with_the_atoms_held_eV": 1.77, "r²SCAN's_relaxation_energy_eV": 0.93, "change_in_a_larger_supercell_eV": 0.05}]}, "(+2/+1)": {"r²SCAN's_level_as_percent_of_HSE06's_gap": 48, "G₀W₀'s_level_above_its_valence_band_eV": 2.07, "as_percent_of_its_gap": 50, "steps": [{"from_charge": 1, "to_charge": 2, "G₀W₀'s_level_with_the_atoms_held_eV": 1.01, "r²SCAN's_relaxation_energy_eV": 1.15, "change_in_a_larger_supercell_eV": -0.09}]}}}}, "HSE06": {"method": {"name": "HSE06 supercell at one k-point, with the atoms relaxed from where r²SCAN left them after a search in PBEsol, and also from where the other hybrid did, and corrected for its size, with r²SCAN's changes of energy in a larger supercell of 130 atoms", "program": "Our DFT code, after the semilocal runs in VASP 6.6.1, with our own scripts for the search, the relaxations and the size correction", "known_error": "As it's run here, against 9 measured levels of interstitials (all in Si or Ge), this method was 0.13 eV off on average, or 12% of the gap (28% at worst), where guessing mid-gap is 26% off. Any that it didn't find in the gap (2) count as at its edge. That missed our pass mark, since it lacked over a fifth of the levels. It gave no value for 1 more. The tests of the method as it's run here weren't blind: the calculation, and our rules for which values count, were refined after results on those cases had been seen, though nothing was fitted to them."}, "values": {"host_band_gap_eV": 3.92, "stable_charges": null, "transition_levels": [{"charges": "+3/+2", "above_valence_band_eV": 0.57, "below_conduction_band_eV": 3.35}, {"charges": "+2/+1", "above_valence_band_eV": 1.96, "below_conduction_band_eV": 1.96}, {"charges": "+1/-1", "above_valence_band_eV": null, "below_conduction_band_eV": null}], "capture_of_a_carrier": {"charge_before": 1, "captures": "hole", "zero_phonon_line_eV": 1.96, "relaxation_energy_eV": 1.22, "mean_phonon_energy_meV": 48, "huang_rhys_factor": null, "classical_barrier_to_nonradiative_capture_eV": 0.11, "emission_peak_if_radiative_eV": 0.75, "emission_width_at_300_K_eV": 0.67}}}, "DD-RSH-CAM": {"method": {"name": "DD-RSH-CAM supercell at one k-point, with the atoms relaxed from where r²SCAN left them after a search in PBEsol, and also from where the other hybrid did, and corrected for its size, with r²SCAN's changes of energy in a larger supercell of 130 atoms", "program": "Our DFT code, after the semilocal runs in VASP 6.6.1, with our own scripts for the search, the relaxations and the size correction", "known_error": "As it's run here, against 9 measured levels of interstitials (all in Si or Ge), this method was 0.23 eV off on average, or 20% of the gap (54% at worst), and mostly too high, where guessing mid-gap is 26% off. Any that it didn't find in the gap (2) count as at its edge. That missed our pass mark, since it lacked over a fifth of the levels. It gave no value for 1 more. The tests of the method as it's run here weren't blind: the calculation, and our rules for which values count, were refined after results on those cases had been seen, though nothing was fitted to them."}, "values": {"host_band_gap_eV": 4.42, "stable_charges": null, "transition_levels": [{"charges": "+3/+2", "above_valence_band_eV": 0.07, "below_conduction_band_eV": 4.35}, {"charges": "+2/+1", "above_valence_band_eV": 3.01, "below_conduction_band_eV": 1.41}, {"charges": "+1/-1", "above_valence_band_eV": null, "below_conduction_band_eV": null}], "capture_of_a_carrier": {"charge_before": 1, "captures": "hole", "zero_phonon_line_eV": 3.01, "relaxation_energy_eV": 1.34, "mean_phonon_energy_meV": 52, "huang_rhys_factor": null, "classical_barrier_to_nonradiative_capture_eV": 0.52, "emission_peak_if_radiative_eV": 1.67, "emission_width_at_300_K_eV": 0.71}}}}, "agreement": "This defect has no settled list of stable charges in HSE06 or DD-RSH-CAM, so the functionals aren't compared on those, or on whether it has donor or acceptor levels. Of the levels that can be compared, (+3/+2) differs most: r²SCAN, HSE06 and DD-RSH-CAM put it 22%, 15% and 2% of the way up their gaps, and differ by 20% of the gap. Levels that aren't settled in HSE06 and DD-RSH-CAM are left out of this comparison, and may differ more. These results aren't independent: the hybrids start from r²SCAN's structures and spins, or from each other's, and try no other charge, and r²SCAN takes HSE06's band edges.", "formation_energy_from_the_elements_in_mid_gap": {"about": "The guest comes from its element at 0 K, and any atom that it replaces returns to its own, so no compound limits their chemical potentials. The Fermi level is in the middle of HSE06's gap, and each method has its own lowest charge there. The elements have r²SCAN's structures and magnetic orders in each method, but for weak moments and moves worth under 0.05 eV, and any change that r²SCAN found in a larger supercell is added in each. Unless it's noted otherwise, the r²SCAN and rev-vdW-DF2 values are VASP's, shifted by our DFT code's difference from it on single points in r²SCAN. The HSE06 value comes from the same code and supercells as its levels, with no dispersion forces. The rev-vdW-DF2 value comes from single points in VASP on r²SCAN's structures and spins, at each charge within 0.5 eV of the lowest in r²SCAN. HSE06's and rev-vdW-DF2's formation energies haven't been checked against measurements.", "r²SCAN": {"program": "VASP, shifted towards our DFT code", "charge": 1, "energy_eV": 1.69}, "HSE06": {"no_value": "It isn't settled in this method."}, "rev-vdW-DF2": {"program": "VASP, shifted towards our DFT code", "charge": 1, "energy_eV": 1.7}, "agreement": {"on_the_sign": "they agree", "spread_eV": 0.01, "spread_as_percent_of_the_mean_size": 1}}, "explaining_quantities": {"about": "These are for the first supercell, and the charges that came out stable, except those whose energy is only an estimate. Each functional relaxes from the last one's structure, and stops once it's predicted to gain under 8 meV more (16 in r²SCAN, after its first step), so distances may be a few hundredths of an Å off its own minimum, or still the last one's. One k-point can split bonds that should be equal, by as much as 6% for a soft centre in a narrow gap, and so a splitting of that size doesn't show a real distortion. A guest's move off its site may be false too. Orbitals are Kohn–Sham ones at the supercell's one k-point, which misses the band edges, and count from that functional's own valence-band top with no correction for the cell's charge, so they aren't transition levels. The nearest atoms needn't all be bonded.", "host_band_edges_on_r²SCAN's_structure_with_the_mean_potentials_aligned": {"r²SCAN": {"valence_band_top_eV": 0.0, "conduction_band_bottom_eV": 2.99}, "HSE06": {"valence_band_top_eV": -0.43, "conduction_band_bottom_eV": 3.45}}, "host_static_permittivity_in_r²SCAN_principal_values": [30.0, 177.4, 177.4], "r²SCAN": {"moments_and_shares": "within VASP's atomic spheres", "by_charge": {"+3": {"nearest_atoms_Å": {"O": [1.85, 1.85, 1.85, 1.86]}, "largest_move_of_a_host_atom_Å": 0.8, "the_cell's_moment_μB": 0, "highest_filled_orbital": {"eV": -0.15, "percent_on_the_guest": 7}, "lowest_empty_orbital": {"eV": 0.81, "percent_on_the_guest": 45}}, "+2": {"nearest_atoms_Å": {"O": [1.96, 1.96, 1.96, 1.97]}, "largest_move_of_a_host_atom_Å": 0.76, "the_cell's_moment_μB": 1, "moment_on_the_guest_μB": 0.55, "highest_filled_orbital": {"eV": 0.26, "percent_on_the_guest": 39}, "lowest_empty_orbital": {"eV": 1.82, "percent_on_the_guest": 61}}, "+1": {"nearest_atoms_Å": {"O": [1.95, 1.97, 2.12, 2.5]}, "largest_move_of_a_host_atom_Å": 0.69, "the_cell's_moment_μB": 0, "highest_filled_orbital": {"eV": 1.08, "percent_on_the_guest": 64}, "lowest_empty_orbital": {"eV": 3.07, "percent_on_the_guest": 0}}, "-1": {"nearest_atoms_Å": {"O": [1.92, 1.96], "Pb": [2.46], "Ti": [2.51]}, "largest_move_of_a_host_atom_Å": 0.91, "the_cell's_moment_μB": 0, "highest_filled_orbital": {"eV": 2.14, "percent_on_the_guest": 18}, "lowest_empty_orbital": {"eV": 3.03, "percent_on_the_guest": 1}}}}, "HSE06": {"moments_and_shares": "Hirshfeld's and Voronoi's, in our DFT code", "by_charge": {"+3": {"is_settled": false, "nearest_atoms_Å": {"O": [1.83, 1.84, 1.84, 1.84]}, "largest_move_of_a_host_atom_Å": 0.82, "the_cell's_moment_μB": 0, "highest_filled_orbital": {"eV": -0.17, "percent_on_the_guest": 4}, "lowest_empty_orbital": {"eV": 1.89, "percent_on_the_guest": 41}}, "+2": {"is_settled": false, "nearest_atoms_Å": {"O": [1.95, 1.95, 1.96, 1.96]}, "largest_move_of_a_host_atom_Å": 0.79, "the_cell's_moment_μB": 1, "moment_on_the_guest_μB": 0.65, "highest_filled_orbital": {"eV": -0.07, "percent_on_the_guest": 10}, "lowest_empty_orbital": {"eV": 3.32, "percent_on_the_guest": 58}}, "+1": {"is_settled": false, "nearest_atoms_Å": {"O": [2.04, 2.06, 2.14, 2.26]}, "largest_move_of_a_host_atom_Å": 0.69, "the_cell's_moment_μB": 0, "highest_filled_orbital": {"eV": 0.82, "percent_on_the_guest": 53}, "lowest_empty_orbital": {"eV": 4.05, "percent_on_the_guest": 0}}, "-1": {"is_settled": false, "nearest_atoms_Å": {"O": [1.92, 1.96], "Pb": [2.43], "Ti": [2.53]}, "largest_move_of_a_host_atom_Å": 0.96, "the_cell's_moment_μB": 0, "highest_filled_orbital": {"eV": 2.37, "percent_on_the_guest": 18}, "lowest_empty_orbital": {"eV": 3.95, "percent_on_the_guest": 2}}}}, "DD-RSH-CAM": {"moments_and_shares": "Hirshfeld's and Voronoi's, in our DFT code", "by_charge": {"+3": {"is_settled": false, "nearest_atoms_Å": {"O": [1.86, 1.86, 1.86, 1.87]}, "largest_move_of_a_host_atom_Å": 0.85, "the_cell's_moment_μB": 0, "moment_on_the_guest_μB": 0.55, "highest_filled_orbital": {"eV": -0.17, "percent_on_the_guest": 2}, "lowest_empty_orbital": {"eV": 1.38, "percent_on_the_guest": 20}}, "+2": {"is_settled": false, "nearest_atoms_Å": {"O": [1.95, 1.95, 1.96, 1.96]}, "largest_move_of_a_host_atom_Å": 0.82, "the_cell's_moment_μB": 1, "moment_on_the_guest_μB": 0.81, "highest_filled_orbital": {"eV": -0.15, "percent_on_the_guest": 4}, "lowest_empty_orbital": {"eV": 4.67, "percent_on_the_guest": 0}}, "+1": {"is_settled": false, "nearest_atoms_Å": {"O": [2.11, 2.13, 2.13, 2.13], "Pb": [2.58]}, "largest_move_of_a_host_atom_Å": 0.69, "the_cell's_moment_μB": 0, "highest_filled_orbital": {"eV": 0.23, "percent_on_the_guest": 34}, "lowest_empty_orbital": {"eV": 4.73, "percent_on_the_guest": 0}}, "-1": {"is_settled": false, "nearest_atoms_Å": {"O": [1.94, 1.98], "Pb": [2.45], "Ti": [2.58]}, "largest_move_of_a_host_atom_Å": 0.99, "the_cell's_moment_μB": 0, "highest_filled_orbital": {"eV": 2.62, "percent_on_the_guest": 17}, "lowest_empty_orbital": {"eV": 4.59, "percent_on_the_guest": 2}}}}}, "structure": {"host": {"relaxed_in": "r²SCAN", "relaxed_by": "our DFT code", "cell": {"a": 5.734, "c": 14.243}, "sites": [["Pb", "3a", 0, 0, 0], ["Pb", "3a", 0, 0, 0.4975], ["Zr", "3a", 0, 0, 0.7297], ["Ti", "3a", 0, 0, 0.2297], ["O", "9b", 0.1667, 0.8333, 0.2936], ["O", "9b", 0.1768, 0.8232, 0.7988]], "starting_structure": "a calculated one from the Materials Project"}, "defect_in_r²SCAN": {"supercell_vectors_Å": [[5.734, -6.621, -4.748], [-2.867, 8.276, -4.748], [5.734, 6.621, 4.748]], "the_16_nearest_atoms_from_the_guest_by_charge_Å": {"+3": [["O", 0.0, -1.53, -1.03], ["O", -1.3, 0.81, -1.04], ["O", -0.03, 1.52, 1.05], ["O", 1.28, -0.81, 1.07], ["Pb", 1.96, 1.15, -1.31], ["Pb", -1.75, -0.96, 1.78], ["Zr", -1.5, -0.83, -2.35], ["Ti", 1.54, -2.53, 0.11], ["Ti", -1.46, 2.58, 0.12], ["Zr", 1.48, 0.84, 2.5], ["O", 2.79, -1.69, -1.2], ["O", -2.89, 1.69, 1.13], ["O", -0.08, 3.33, -1.19], ["O", 2.93, 1.67, 1.14], ["O", 0.05, -3.38, 1.12], ["O", 0.02, -0.03, -3.61]], "+2": [["O", 0.02, -1.63, -1.08], ["O", -1.35, 0.87, -1.12], ["O", 1.34, -0.85, 1.15], ["O", 0.0, 1.63, 1.1], ["Pb", 2.0, 1.13, -1.23], ["Pb", -1.74, -0.95, 1.77], ["Zr", -1.45, -0.81, -2.32], ["Ti", -1.42, 2.58, 0.16], ["Ti", 1.56, -2.5, 0.15], ["Zr", 1.48, 0.83, 2.49], ["O", 2.8, -1.63, -1.18], ["O", -2.83, 1.64, 1.15], ["O", 2.97, 1.62, 1.13], ["O", 0.08, -3.4, 1.13], ["O", -0.09, 3.39, -1.18], ["O", -2.95, -1.69, -1.2]], "+1": [["O", -1.31, 0.74, -1.23], ["O", 1.4, -0.97, 0.99], ["O", 0.05, 1.78, 1.16], ["O", 0.11, -2.08, -1.39], ["Pb", 2.03, 0.86, -1.35], ["Pb", -1.74, -1.18, 1.53], ["Ti", -1.33, 2.45, 0.06], ["Zr", -1.29, -0.98, -2.37], ["Zr", 1.48, 0.72, 2.38], ["Ti", 1.53, -2.62, 0.02], ["O", -2.77, 1.53, 1.01], ["O", -0.06, 3.23, -1.32], ["O", 3.01, 1.48, 0.98], ["O", -0.03, -0.07, 3.54], ["O", 2.85, -1.72, -1.32], ["O", -2.83, -1.82, -1.32]], "-1": [["O", -1.03, -1.24, 1.04], ["O", 0.57, 1.44, 1.19], ["Pb", -1.02, 0.7, -2.13], ["Ti", -0.88, 0.6, 2.27], ["O", -2.27, 1.28, 0.88], ["Zr", 1.81, 2.05, -0.37], ["O", 0.75, -2.04, -1.74], ["Zr", -0.78, -2.67, -0.45], ["Pb", 2.35, -1.22, 1.04], ["O", 2.29, 0.51, -1.82], ["O", 0.38, -0.35, 3.29], ["O", -2.28, -2.05, -1.82], ["O", 0.58, 3.04, -1.8], ["Ti", 2.03, -1.16, -2.81], ["Pb", -3.48, -1.0, 1.08], ["O", 0.52, -3.7, 0.75]]}}}, "notes": {"on all the methods": ["Charges from +3 to −1 were calculated, in a supercell of 60 atoms whose images lie 10.0 Å apart. There, at one mean-value k-point, away from Γ, VASP relaxed 95 defect structures with PBEsol, and then, with r²SCAN, the best at each charge that the defect held. A relaxation stops, often at its first step in the second functional, once it is predicted to gain under 4 meV more in the first or 8 meV in the second (16 after its first step), and that gain is counted. One that runs out of steps may have up to 50 meV left. The size correction (after Kumagai and Oba) uses a static permittivity of 30 to 177 by axis. Of the structures in PBEsol, 48 began from random places, at charges of +3, +2, +1 and −1, and eight of these came to no usable end. Where PBEsol left other forms near the best there, the lowest few were relaxed in r²SCAN too. Last, six in PBEsol began from the best structure of a nearby charge. That stage found no clearly lower state that is counted. Since the first supercell's size can decide between close structures, five more of them, at charges of +3, +1 and −1, were relaxed in r²SCAN in a larger one too. No clearly lower state came of that.", "Only its likeliest places and some random ones were calculated, so a lower one may have been missed.", "A guest that takes a host atom's site, and leaves that atom between the others, can count as this defect too, but the search often misses such forms. The values aren't compared with those of the two as separate defects, which may cost less.", "Only the nearest neighbours are listed, so longer bonds may be left out.", "Every value leaves out spin–orbit coupling, which in r²SCAN narrows the host's gap by 0.03 eV (1%).", "The host was relaxed with its symmetry kept. On a coarser k-mesh that both codes took, VASP's gap with the supercell's PAW files differs from our DFT code's in HSE06 by −0.056 eV (−1.4%), and in DD-RSH-CAM by +0.013 eV (+0.3%). The conduction-band bottom is set by our DFT code's gap, so depths below it from VASP's cells would change by as much against VASP's own.", "DD-RSH-CAM's share of exact exchange comes from the electronic permittivity in r²SCAN, and wasn't made self-consistent. Fitted to the screening in the random-phase approximation on r²SCAN's bands, its inverse range is 1.40 Å⁻¹.", "The search can still miss a lower structure. In 91 settled defects of a random sample, twelve further random starting structures at each charge that they held lowered the least energy at some Fermi level by over 0.1 eV in 11, in r²SCAN's first supercell. The median of those falls was 0.4 eV (17% of the gap), and the largest 1.9 eV. Counting unstable charges too, 27 of 424 states fell by over 0.1 eV. This record's values include no such further random structures.", "To scale any error here, 0.1 eV is 2.6% of this crystal's gap in HSE06. The tests and other runs of ours that the methods' notes cite mostly used earlier builds of the programs."], "on r²SCAN": ["Aligned by the mean electrostatic potential, HSE06's valence-band top lies 0.43 eV below r²SCAN's, and its conduction-band bottom 0.46 eV above r²SCAN's, whose gap is 2.99 eV with the supercell's settings. Unless it is said below, a deep level stays put while those edges move, so its depth changes by that edge's shift.", "With r²SCAN, VASP also relaxed the states that are stable or nearly so in a larger supercell, of 130 atoms whose images lie 12.8 Å apart, and corrected them likewise. That changed their energies by +0.10 eV at +3, +0.15 eV at +2, +0.05 eV at +1 and +0.15 eV at −1. The results include those changes, while the structures and the relaxation that follows a capture are the first cell's. Any other charge takes the change of the nearest one that was repeated. Counting from the valence-band top, the first cell alone gave (+3/+2) at 0.81 eV; (+2/+1) at 1.96 eV; (+1/−1) unsettled at 3.53 eV.", "The level (+1/−1) is where those two charges cross, but the charge 0 may be stable between them, since its electron might trap itself in so polar a crystal, and no distortion that would trap it was calculated. The charge of −1 may not be stable at all, since the state at a charge of 0 may lie lower.", "At a charge of +1, it has 3 O at 1.95 to 2.12 Å. At a charge of +2, with one unpaired electron and 54% of the atoms' spin on one Cu, it has 4 O at 1.96 Å, and one Pb atom has moved 0.8 Å away from it. At a charge of +3, it has 4 O at 1.85 Å, and one Pb atom has moved 0.8 Å away from it. At a charge of −1, it has 2 O at 1.92 to 1.96 Å, and one Pb atom has moved 0.9 Å away from it.", "At a charge of +2 the defect can capture an electron from the conduction-band bottom, which frees 2.01 eV. The atoms then move, by 7.2 amu^½ Å in mass-weighted distance, and give 1.06 eV to phonons, so the emission peaks at 0.95 eV. Of that relaxation, 0.30 eV is the correction for the cell's size, mostly for the ions' polarisation beyond it. The motion and its forces are only those within the cell. By the forces that set off that motion, the phonons' mean energy is 54 meV. That makes the band 0.56 eV wide at half its height in the cold, and 0.64 eV at 300 K. The two states' parabolas cross 0.21 eV up, which is the classical barrier to capture without light. Any error in HSE06's gap passes into these energies. Stiff modes rule the phonons' mean energy, and far softer ones the atoms' motion, so that Huang–Rhys factor can't be trusted. This isn't the light of a transition within Cu's own d or f shells, which wasn't calculated. The electron is taken from its band's edge, though by this method it first traps itself in this crystal, by 0.39 eV, which would lower the zero-phonon line by as much. In our tests of an earlier version of this method in GaN, emission peaks were 0.15 to 0.9 eV too low, or 4 to 26% of its gap.", "Where Cu has a partly filled d or f shell, its levels are less sure, since r²SCAN misplaces such a shell.", "These further numbers aren't settled. With a calculated band mass of 2.4 free-electron masses, a hydrogen-like model would bind the electron at a charge of 0 by under 0.01 eV.", "With the Fermi level less than 1.06 eV above the valence-band top its energy is below zero, so it would form until it had pushed the Fermi level back.", "In such a compound of Pb and Ti, HSE06's gap may be too wide as well as too narrow, and the levels' depths err with it. The edges' error also passes into the formation energies of charged states, and of those with a shallow or localised carrier.", "The chemical potentials rest on energies at 0 K in r²SCAN, by our DFT code, of the elements, the host and any competing phases, each relaxed within its symmetry and searched for lower magnetic states in small cells. Those phases were picked from lists of known and predicted crystals by earlier calculations and learned potentials' estimates, so one may have been missed. Unmeasured cells that seem to be only the host with a little of the guest weren't counted.", "No charge more positive than +3 was calculated, though it may reach one, so a level may be missing, and the formation energy too high."], "on HSE06": ["Our DFT code then relaxed the perfect cell and five of the defect's structures in HSE06, on the same lattice. The perfect cell's atoms moved by up to 0.04 Å, which gained 0.07 eV, and the defect's structures were given the same moves beforehand. The valence-band top and the gap of 3.92 eV are HSE06's by our DFT code for the crystal's own cell, whose atoms were relaxed likewise, but on a k-mesh and with its symmetry kept. That widened the gap by 0.04 eV.", "At each structure's end our DFT code searched for a lower electronic state, with the net spin free. The atoms were held in that search, so it can miss a state that is lower only once they have moved. For the states that count it found none more than 0.03 eV lower.", "At a charge of +3 the defect was also relaxed from the structure and spin that it has in DD-RSH-CAM, which gave no clearly lower state that it holds tightly.", "With r²SCAN, VASP also relaxed the states that are stable or nearly so in a larger supercell, of 130 atoms whose images lie 12.8 Å apart, and corrected them likewise. That changed their energies by +0.10 eV at +3, +0.15 eV at +2, +0.05 eV at +1 and +0.15 eV at −1. HSE06 wasn't run in that cell, and its energies at those charges are given the same changes. Any other charge takes the change of the nearest one that was repeated.", "As the Fermi level rises through the gap, the defect's charge seems to go from +3 to +2, then +1, then −1. (+3/+2) lies 0.57 eV above the valence-band top and 3.35 eV below the conduction-band bottom. (+2/+1) lies 1.96 eV above the valence-band top and 1.96 eV below the conduction-band bottom. (+1/−1) isn't settled: at a charge of 0, its electron might trap itself in so polar a crystal, and no distortion that would trap it was calculated. Whatever that state's energy, the charges +1 and −1 cross 3.70 eV above the valence-band top and 0.22 eV below the conduction-band bottom, so the donor level is at least that deep. The charge of −1 may not be stable at all, since the state at a charge of 0 may lie lower.", "Counting from the valence-band top, the study from r²SCAN's energies, in HSE06's gap of 3.88 eV on r²SCAN's structure, has (+3/+2) at 0.86 eV; (+2/+1) at 1.87 eV; (+1/−1) unsettled at 3.57 eV.", "At a charge of +1, it has 4 O at 2.04 to 2.26 Å. At a charge of +2, with one unpaired electron and 62% of the atoms' spin on one Cu, it has 4 O at 1.96 Å, and one Pb atom has moved 0.8 Å away from it. At a charge of +3, it has 4 O at 1.84 Å, and one Pb atom has moved 0.8 Å away from it. At a charge of −1, it has 2 O at 1.92 to 1.96 Å, and one Pb atom has moved 1.0 Å away from it.", "The defect's own relaxation in HSE06 gained 0.07 eV at +3, 0.06 eV at +2, 0.09 eV at +1 and 0.07 eV at −1.", "At a charge of +1 the defect can capture a hole from the valence-band top, which frees 1.96 eV. The atoms then move, by 6.8 amu^½ Å in mass-weighted distance, and give 1.22 eV to phonons, so the emission peaks at 0.75 eV. Of that relaxation, 0.31 eV is the correction for the cell's size, mostly for the ions' polarisation beyond it. The motion and its forces are only those within the cell. By the forces that set off that motion, the phonons' mean energy is 48 meV. That makes the band 0.57 eV wide at half its height in the cold, and 0.67 eV at 300 K. The two states' parabolas cross 0.11 eV up, which is the classical barrier to capture without light. Any error in HSE06's gap passes into these energies. Stiff modes rule the phonons' mean energy, and far softer ones the atoms' motion, so that Huang–Rhys factor can't be trusted. This isn't the light of a transition within Cu's own d or f shells, which wasn't calculated. This hybrid's light, as it's calculated here, wasn't checked against measurement.", "Where Cu has a partly filled d or f shell, its levels are less sure, since its starting structures and spins come from semilocal functionals, and a hybrid too can misplace such a shell.", "In such a compound of Pb and Ti, HSE06's gap may be too wide as well as too narrow, and the levels' depths err with it.", "No charge more positive than +3 was calculated, though it may reach one, so a level may be missing, and the formation energy too high."], "on DD-RSH-CAM": ["Our DFT code then relaxed the perfect cell and five of the defect's structures in DD-RSH-CAM, on the same lattice. The perfect cell's atoms moved by up to 0.06 Å, which gained 0.17 eV, and the defect's structures were given the same moves beforehand. The valence-band top and the gap of 4.42 eV are DD-RSH-CAM's by our DFT code for the crystal's own cell, whose atoms were relaxed likewise, but on a k-mesh and with its symmetry kept. That widened the gap by 0.05 eV. DD-RSH-CAM's share of exact exchange falls from 100% at short range to 16% at long range, which is the inverse of the crystal's electronic permittivity, and is half way between at 0.3 Å. Where a band edge is made of d levels whose shell isn't full, DD-RSH-CAM's gap can be far too wide: by 1 to 3 eV in the monoxides from MnO to NiO (Liu et al., 2020, J. Phys.: Condens. Matter 32, 015502). In our tests it is 0.7 eV too wide in TiO₂, whose shell is empty, and in LiCoO₂, whose cobalt has no moment, it is 6.5 eV where HSE06 gives 4.2.", "At each structure's end our DFT code searched for a lower electronic state, with the net spin free. The atoms were held in that search, so it can miss a state that is lower only once they have moved. At a charge of +3 the state that counts is that search's, with opposed moments and no net spin, and lies 0.06 eV below the state with no net spin from which the search began, which is part of its gain on relaxing.", "At a charge of +3 the defect was also relaxed from the structure and spin that it has in HSE06, which gave no clearly lower state that it holds tightly.", "With r²SCAN, VASP also relaxed the states that are stable or nearly so in a larger supercell, of 130 atoms whose images lie 12.8 Å apart, and corrected them likewise. That changed their energies by +0.10 eV at +3, +0.15 eV at +2, +0.05 eV at +1 and +0.15 eV at −1. DD-RSH-CAM wasn't run in that cell, and its energies at those charges are given the same changes. Any other charge takes the change of the nearest one that was repeated.", "As the Fermi level rises through the gap, the defect's charge seems to go from +3 to +2, then +1, then −1. (+3/+2) lies 0.07 eV above the valence-band top and 4.35 eV below the conduction-band bottom. (+2/+1) lies 3.01 eV above the valence-band top and 1.41 eV below the conduction-band bottom. (+1/−1) isn't settled: at a charge of 0, its electron might trap itself in so polar a crystal, and no distortion that would trap it was calculated. Whatever that state's energy, the charges +1 and −1 cross 4.13 eV above the valence-band top and 0.28 eV below the conduction-band bottom, so the donor level is at least that deep. The charge of −1 may not be stable at all, since the state at a charge of 0 may lie lower.", "Counting from the valence-band top, the study from r²SCAN's energies, in HSE06's gap of 3.9 eV, has (+3/+2) at 0.86 eV; (+2/+1) at 1.87 eV; (+1/−1) unsettled at 3.57 eV. That puts (+3/+2) 3.02 eV and (+2/+1) 2.01 eV below HSE06's conduction-band bottom.", "At a charge of +1, it has 4 O at 2.13 Å and 1 Pb at 2.58 Å. At a charge of +2, with one unpaired electron and 76% of the atoms' spin on one Cu, it has 4 O at 1.96 Å, and one Pb atom has moved 0.8 Å away from it. At a charge of +3, it has 4 O at 1.86 Å, and one Pb atom has moved 0.9 Å away from it. At a charge of −1, it has 2 O at 1.94 to 1.98 Å, and one Pb atom has moved 1.0 Å away from it.", "The defect's own relaxation in DD-RSH-CAM gained 0.23 eV at +3, 0.14 eV at +2, 0.26 eV at +1 and 0.18 eV at −1.", "At a charge of +1 the defect can capture a hole from the valence-band top, which frees 3.01 eV. The atoms then move, by 7.0 amu^½ Å in mass-weighted distance, and give 1.34 eV to phonons, so the emission peaks at 1.67 eV. Of that relaxation, 0.32 eV is the correction for the cell's size, mostly for the ions' polarisation beyond it. The motion and its forces are only those within the cell. By the forces that set off that motion, the phonons' mean energy is 52 meV. That makes the band 0.62 eV wide at half its height in the cold, and 0.71 eV at 300 K. The two states' parabolas cross 0.52 eV up, which is the classical barrier to capture without light. Any error in DD-RSH-CAM's gap passes into these energies. Stiff modes rule the phonons' mean energy, and far softer ones the atoms' motion, so that Huang–Rhys factor can't be trusted. This isn't the light of a transition within Cu's own d or f shells, which wasn't calculated. This hybrid's light, as it's calculated here, wasn't checked against measurement.", "Where Cu has a partly filled d or f shell, its levels are less sure, since its starting structures and spins come from semilocal functionals, and a hybrid too can misplace such a shell. That near the valence-band top, and at so high a charge, (+3/+2) may not lie in the gap at all, given the error of the correction for the cell's size."]}, "run_times": ["HSE06 single point, with a search for lower states, in our DFT code, 2 runs (60 to 61 atoms): 232 to 436 s each on 8 vCPUs (AMD EPYC).", "HSE06 relaxation, with a search for lower states, in our DFT code, 7 runs (60 to 61 atoms): 218 to 1,149 s each on 8 vCPUs (AMD EPYC, Intel Xeon).", "HSE06 band edges of the host in our DFT code (10 atoms): 26 s on 16 vCPUs (AMD EPYC).", "HSE06 relaxation of the host's own cell in our DFT code (10 atoms): 149 s on 8 vCPUs (Intel Xeon).", "HSE06 band edges of the host in our DFT code (10 atoms): 80 s on 8 vCPUs (Intel Xeon).", "DD-RSH-CAM single point, with a search for lower states, in our DFT code, 2 runs (60 to 61 atoms): 493 to 562 s each on 8 vCPUs (AMD EPYC).", "DD-RSH-CAM relaxation, with a search for lower states, in our DFT code, 8 runs (60 to 61 atoms): 348 to 3,631 s each on 8 vCPUs (AMD EPYC, Intel Xeon).", "DD-RSH-CAM band edges of the host in our DFT code (10 atoms): 46 s on 16 vCPUs (AMD EPYC).", "DD-RSH-CAM relaxation of the host's own cell in our DFT code (10 atoms): 126 s on 8 vCPUs (AMD EPYC).", "DD-RSH-CAM band edges of the host in our DFT code (10 atoms): 94 s on 8 vCPUs (AMD EPYC).", "HSE06 single point of a reference in our DFT code (1 atoms): 38 s on 8 vCPUs (AMD EPYC).", "r²SCAN single point, with a search for lower states, in our DFT code, 5 runs (60 to 61 atoms): 38 to 74 s each on 8 vCPUs (AMD EPYC).", "r²SCAN single point of a reference in our DFT code (1 atoms): 4 s on 8 vCPUs (AMD EPYC).", "G₀W₀ of the host in our DFT code (10 atoms): 34 s on 16 vCPUs (Intel Xeon).", "G₀W₀ of a doped supercell in our DFT code, 2 runs (61 atoms): 60 s each on 16 vCPUs (Intel Xeon)."]}